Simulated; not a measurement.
{"formula": "Ra2Cu2CmNbO8", "space_group": "P4/mmm", "property": "magnetic ground state among collinear orders", "method": {"name": "r²SCAN+U (U = 3 eV on Cu)", "program": "dft", "known_error": "It can choose the wrong order, or give one to a crystal that really has none, and on three antiferromagnets of divalent Cu in our tests, r²SCAN with a U made the strongest coupling 1.3 to 1.9 times the measured one."}, "notes": ["The moments are spins alone, and a site's is that within a sphere whose radius is about 0.4 of its atom's shortest bond.", "The values with spin–orbit coupling rest on a further run, with no atom moved and the spins started along c. All the others leave it out.", "Nearly all the compounds of Cm and Ra from which the hull is built are copies of like elements' compounds, so a missing competing phase is likelier than usual.", "The ground state's band edges weren't searched for again with spin–orbit coupling, so its gap with that may be too wide. The ground state's two gaps alone don't show whether spin–orbit coupling has inverted the bands.", "In our tests on ten oxides and oxychlorides of divalent Cu, the gap in r²SCAN with a U missed measured ones by 0.4 eV on average, and was from 1.0 too narrow to 0.4 too wide.", "With spin–orbit coupling a gap in r²SCAN+U is usually too narrow, unless the bands are inverted, so it needn't be nearer the real one than the gap without."], "caution": "Some of these results are doubtful; see the notes after them.", "values": {"magnetic_order": "antiferromagnetic", "kind_of_order_is_decided_in_this_method": true, "net_moment_μB_per_formula_unit": 0.0, "site_moments_μB": {"Cu": [0.58, -0.58], "Cm": [6.51, -6.51]}, "with_spin_orbit": {"sizes_of_spin_moments_μB": {"Cu": 0.58, "Cm": 6.32}}, "without_it_on_the_same_k_points": {"sizes_of_spin_moments_μB": {"Cu": 0.58, "Cm": 6.51}}, "list_of_orders": [{"order": "spins opposed in half of the Cm–Cu pairs at 3.26 Å, all of the Cu–Cu pairs at 3.27 Å, all at 3.98 Å and none at 9.02 Å", "energy_meV_per_magnetic_atom": -121}, {"order": "the ground state's order (spins opposed in half of the Cm–Cu pairs at 3.26 Å, all of the Cu–Cu pairs at 3.27 Å, all at 3.98 Å and all at 9.02 Å)", "energy_meV_per_magnetic_atom": -121}, {"order": "spins opposed in half of the Cm–Cu pairs at 3.26 Å, none of the Cu–Cu pairs at 3.27 Å, all at 3.98 Å and all at 9.02 Å", "energy_meV_per_magnetic_atom": -119}, {"order": "Cm opposed to Cu (spins opposed in all of the Cm–Cu pairs at 3.26 Å, none of the Cu–Cu pairs at 3.27 Å, none at 3.98 Å and none at 9.02 Å)", "energy_meV_per_magnetic_atom": -28}, {"order": "parallel spins (0.1 μB on Cu)", "energy_meV_per_magnetic_atom": 0}]}, "structure": {"cell": {"a": 3.985, "c": 12.255}, "sites": [["Ra", "2g", 0, 0, 0.3048], ["Cu", "2h", 0.5, 0.5, 0.136], ["Cm", "1a", 0, 0, 0], ["Nb", "1d", 0.5, 0.5, 0.5], ["O", "2e", 0, 0.5, 0.5], ["O", "2h", 0.5, 0.5, 0.3397], ["O", "4i", 0, 0.5, 0.1214]], "relaxed_in": "r²SCAN+U (U = 3 eV on Cu)", "starting_structure": "a guess, made by putting other elements into another crystal's structure, with its cell estimated from like compounds, by learned potentials and a fit to DFT's volumes"}, "ground_state": {"method": "r²SCAN+U", "program": "dft", "energy_above_hull_meV_per_atom": 18}, "notes_on_the_results": {"notes": ["By their coarse meshes of k-points, the list's energies can be several meV off.", "Spins are opposed in half of the Cm–Cu pairs at 3.27 Å and in all of the Cu–Cu pairs at 3.33 Å. The pairs that O bridges at over 140° are Cu–O–Cu at 3.99 Å (170°), all opposed.", "This is the lowest state found from 12 collinear starts. The list's distances and energies, per Cu or Cm atom, are from rougher runs with fewer k-points, on the structure relaxed from parallel spins. With the two compared states relaxed and with the full k-points, this state lies 95 meV per Cu or Cm atom below the state that parallel spins led to. The list leaves out further states, from −119 up. In the list, the states at −28 and 0 are metals.", "The electrons with a U may settle in several states, and this is the lowest that a search found in this cell."]}}